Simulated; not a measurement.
{"material": "amorphous SiO₂/largely crystalline HfO₂ with an oxide layer of 75% Li and 25% Ta", "family": "dipole layers between amorphous silica and largely crystalline hafnia", "design": {"dopant": "Ta", "codopant": "Li", "share": 75}, "added_cations_1e14_per_cm2": {"Li": 5.44, "Ta": 1.81}, "method": "Learned potentials made this structure. NEP89 quenched the two films, and PET-MAD relaxed them, and then, with every mass set to 25 u, melted the middle of the stack at 5000 K, held it at 3200 K for 4.5 ps, cooled it to 1400 K in 9 ps and then to 100 K, and relaxed it. r²SCAN at 500 eV (PAW, Γ point, dipole correction) then relaxed it for up to 12 steps, towards 0.12 eV/Å. Atoms tagged 0 stayed where the potentials put them, and those tagged 2 moved as one body. The undoped stacks' and crystalline oxides' values were calculated beforehand in the DFT code, with the same PAW files. A threshold shift is the vacuum step of a blank, which is the same stack with a layer of HfO₂, less this stack's.", "check_against_measurements": "This method missed its check: for six elements, differences between mean shifts were 0.32 V off, where 0.25 was allowed and predicting no change gives 0.44. That supports a large change's direction, and not its size. The other quantities are unchecked. No measured shift was compared for Li.", "limits": "There is no silicon channel, gate metal or fixed charge, and the layer was put at the interface by hand. The potentials have no explicit long-range electrostatics. PET-MAD's energies favour large dipoles more than r²SCAN's do, so it probably exaggerates differences between layers. The slab's free faces can set its gap. The melt's height is fixed by an assumed volume for each oxide, which the added thickness mostly repeats.", "note": "This is one small glass. Its step scatters from glass to glass by 0.6 to 1.2 V, depending on the layer, so only the mean of many is a prediction. A state's shares are as the DFT code divides it among the atoms, and another division would give other shares.", "zero_of_the_shifts": "The blank only adds HfO₂ to HfO₂, which should shift nothing, yet its vacuum step lies 0.26 ± 0.05 V from that of the stack with no layer, for an unknown cause. So the zero of these shifts is unsure by about that much, and those from the blank were mostly more negative than the measured ones.", "threshold_shift_of_all_cells_V": {"mean": -0.899, "standard_error": 0.077, "cells": 127, "mean_from_the_stack_with_no_layer": -0.644}, "r2SCAN": {"vacuum_step_hafnia_less_silica_eV": -0.649, "slab_gap_eV": 4.347, "highest_filled_state_shares": {"O": 0.93, "Si": 0.0, "Hf": 0.06, "Ta": 0.0, "Li": 0.0}, "lowest_empty_state_shares": {"O": 0.4, "Si": 0.0, "Hf": 0.59, "Ta": 0.01, "Li": 0.0}, "threshold_shift_V": -0.085, "largest_force_left_eV_per_angstrom": 0.078, "dopants": {"Li": {"effective_coordination_number": 3.14, "oxygen_bond_angstrom": 1.939, "share_of_its_oxygens_on_Si": 0.5, "share_of_its_oxygens_on_Hf": 0.61}, "Ta": {"effective_coordination_number": 5.24, "oxygen_bond_angstrom": 1.958, "share_of_its_oxygens_on_Si": 0.22, "share_of_its_oxygens_on_Hf": 0.67}}, "Si_O_Si_bridges": 43, "oxygens_on_one_Si": 10, "O_O_bonds": 0}, "structure_from_the_learned_potentials": {"cell_angstrom": [10.5, 10.5, 28.0], "elements": "O O Si O O O O O O O Si O O O Si Si O O Si Si O O Si Si O O Si O Si Si O Si Si Si Si Si O Si Si O Si O Si O O O O O Si O O O O O O Si O O O O O O O Si O O Si O O O O O O Hf Hf Hf O O O Hf O O O O O Hf O O O Hf Hf Hf O O O Hf O O O O O Hf O O O O O O O Hf O O O O Hf O Hf O O Hf Hf O O O Hf O O O O O Hf O Hf Hf Hf Hf O Hf O O O Hf O Hf Ta Li Ta Li O O O O O O Li O Li O Li Li", "tags": "1010001011010010111101101000001110001111111110101111000010000010000101112211222121112211111212222121121221212212111112122111222222211112111222211111111111111111", "positions_angstrom": [[8.917, 8.903, 10.016], [10.096, 2.97, 6.063], [0.059, 1.043, 12.766], [10.276, 7.886, 8.186], [8.275, 9.634, 7.543], [0.673, 5.413, 7.305], [6.01, 5.132, 11.178], [6.567, 9.819, 5.398], [1.344, 6.318, 9.725], [2.027, 3.469, 18.906], [7.968, 6.648, 6.412], [9.186, 10.477, 16.3], [10.433, 0.871, 7.608], [6.603, 4.826, 8.404], [5.242, 5.886, 12.43], [10.237, 1.318, 6.053], [6.398, 1.06, 14.802], [0.037, 0.646, 14.377], [8.095, 2.742, 12.317], [1.518, 4.978, 10.635], [8.426, 7.992, 5.556], [3.672, 2.061, 11.139], [3.069, 1.699, 12.61], [3.906, 7.888, 7.962], [4.405, 7.123, 11.691], [9.047, 0.356, 5.428], [1.273, 0.52, 8.438], [5.052, 3.951, 6.582], [8.095, 9.594, 5.93], [8.754, 8.41, 8.495], [8.0, 5.165, 16.555], [5.208, 8.136, 10.684], [3.168, 2.605, 9.724], [2.573, 0.771, 5.899], [4.541, 2.48, 7.033], [5.128, 10.182, 6.063], [9.843, 10.474, 11.802], [9.831, 1.331, 15.7], [10.345, 9.346, 10.748], [8.44, 5.53, 10.073], [6.83, 5.684, 9.858], [6.1, 6.54, 13.645], [2.608, 4.671, 13.47], [2.717, 4.152, 9.947], [1.846, 5.417, 12.166], [2.347, 10.496, 7.334], [3.453, 10.43, 16.38], [4.578, 6.407, 7.813], [9.212, 4.091, 9.976], [0.13, 4.192, 10.741], [6.379, 7.277, 9.944], [8.228, 3.069, 10.709], [7.896, 7.128, 7.981], [5.435, 1.147, 6.745], [3.135, 2.264, 6.237], [9.962, 4.317, 7.025], [7.121, 1.411, 12.313], [4.354, 2.448, 8.64], [2.32, 7.533, 7.723], [6.473, 6.124, 6.055], [8.878, 5.3, 6.302], [1.109, 0.936, 5.218], [4.059, 8.44, 9.512], [0.96, 6.769, 8.198], [9.624, 3.639, 8.472], [4.681, 8.892, 6.948], [5.628, 5.337, 7.206], [1.862, 1.832, 9.169], [3.78, 10.468, 5.139], [0.677, 8.227, 11.477], [1.913, 5.318, 14.751], [0.882, 9.97, 9.6], [5.784, 5.591, 20.85], [7.039, 2.089, 22.432], [0.892, 1.885, 18.82], [5.756, 2.151, 18.648], [8.507, 5.593, 21.037], [5.785, 2.09, 20.85], [5.747, 0.34, 22.806], [9.031, 3.672, 17.224], [5.745, 7.346, 22.806], [5.308, 9.381, 14.583], [1.749, 0.09, 18.706], [2.748, 5.875, 17.861], [0.492, 3.842, 22.798], [9.623, 7.341, 21.325], [3.249, 7.669, 15.296], [0.052, 5.46, 17.126], [6.741, 6.872, 18.515], [5.268, 7.442, 15.347], [9.143, 8.84, 15.036], [7.041, 9.088, 22.432], [9.786, 0.44, 19.211], [3.259, 2.092, 21.046], [5.787, 9.086, 20.848], [9.622, 3.841, 21.324], [0.493, 0.341, 22.799], [8.292, 8.909, 18.368], [8.509, 9.09, 21.038], [6.566, 0.277, 17.745], [9.665, 2.37, 12.706], [4.371, 7.344, 21.336], [0.261, 7.73, 14.475], [8.188, 7.339, 22.855], [2.934, 3.841, 22.858], [9.959, 7.17, 19.214], [5.746, 3.844, 22.807], [4.963, 2.051, 16.832], [8.186, 3.841, 22.85], [1.784, 9.09, 22.432], [9.959, 3.748, 19.103], [0.492, 7.341, 22.799], [2.557, 3.052, 13.399], [10.075, 8.074, 16.772], [4.744, 5.793, 18.369], [7.558, 2.757, 18.166], [3.301, 9.42, 18.116], [0.535, 5.585, 20.842], [4.37, 7.69, 19.201], [1.785, 5.589, 22.43], [7.04, 5.591, 22.431], [8.788, 2.541, 15.51], [4.558, 0.234, 19.216], [0.208, 2.067, 16.892], [9.622, 0.342, 21.326], [3.257, 9.094, 21.046], [2.933, 0.342, 22.861], [3.257, 5.593, 21.044], [0.532, 2.089, 20.844], [8.188, 0.34, 22.853], [4.373, 0.342, 21.337], [1.745, 8.236, 17.737], [8.533, 6.884, 17.503], [0.01, 9.062, 18.593], [6.349, 8.85, 18.801], [4.373, 3.844, 21.335], [4.177, 4.957, 13.189], [1.478, 6.917, 15.975], [4.809, 3.895, 19.137], [0.534, 9.086, 20.844], [8.505, 2.09, 21.038], [1.786, 2.091, 22.43], [2.931, 7.341, 22.859], [1.124, 5.204, 18.816], [5.359, 0.306, 16.204], [7.042, 2.784, 14.818], [6.274, 10.434, 13.134], [8.361, 0.402, 17.96], [5.194, 5.858, 16.501], [5.23, 8.811, 17.079], [5.701, 9.409, 11.521], [7.836, 9.508, 13.584], [7.658, 7.728, 15.767], [1.615, 0.987, 12.349], [3.333, 9.659, 14.534], [4.116, 0.714, 13.304], [2.278, 7.951, 10.621], [7.541, 3.833, 13.321], [0.718, 7.052, 12.824], [7.498, 5.342, 14.418]]}, "structure_after_r2SCAN": {"cell_angstrom": [10.5, 10.5, 28.0], "elements": "O O Si O O O O O O O Si O O O Si Si O O Si Si O O Si Si O O Si O Si Si O Si Si Si Si Si O Si Si O Si O Si O O O O O Si O O O O O O Si O O O O O O O Si O O Si O O O O O O Hf Hf Hf O O O Hf O O O O O Hf O O O Hf Hf Hf O O O Hf O O O O O Hf O O O O O O O Hf O O O O Hf O Hf O O Hf Hf O O O Hf O O O O O Hf O Hf Hf Hf Hf O Hf O O O Hf O Hf Ta Li Ta Li O O O O O O Li O Li O Li Li", "tags": "1010001011010010111101101000001110001111111110101111000010000010000101112211222121112211111212222121121221212212111112122111222222211112111222211111111111111111", "positions_angstrom": [[8.901, 8.87, 10.016], [10.096, 2.97, 6.063], [0.141, 0.935, 12.71], [10.276, 7.886, 8.186], [8.275, 9.634, 7.543], [0.673, 5.413, 7.305], [5.978, 4.975, 11.117], [6.567, 9.819, 5.398], [1.366, 6.266, 9.71], [2.106, 2.988, 18.792], [7.968, 6.648, 6.412], [9.242, 10.087, 16.115], [10.433, 0.871, 7.608], [6.603, 4.826, 8.404], [5.228, 5.727, 12.367], [10.237, 1.318, 6.053], [6.391, 0.804, 14.779], [0.205, 0.47, 14.284], [8.165, 2.575, 12.321], [1.536, 4.922, 10.621], [8.426, 7.992, 5.556], [3.754, 1.927, 11.093], [3.125, 1.506, 12.538], [3.906, 7.888, 7.962], [4.391, 6.984, 11.649], [9.047, 0.356, 5.428], [1.273, 0.52, 8.438], [5.052, 3.951, 6.582], [8.095, 9.594, 5.93], [8.754, 8.41, 8.495], [8.057, 4.744, 16.503], [5.205, 8.023, 10.678], [3.19, 2.551, 9.737], [2.573, 0.771, 5.899], [4.541, 2.48, 7.033], [5.128, 10.182, 6.063], [9.848, 10.42, 11.756], [9.889, 0.972, 15.598], [10.35, 9.299, 10.715], [8.434, 5.443, 10.107], [6.832, 5.603, 9.867], [6.129, 6.347, 13.551], [2.619, 4.463, 13.417], [2.754, 4.095, 9.983], [1.861, 5.309, 12.167], [2.347, 10.496, 7.334], [3.483, 9.998, 16.314], [4.578, 6.407, 7.813], [9.221, 4.016, 9.995], [0.147, 4.145, 10.729], [6.394, 7.185, 9.961], [8.288, 2.939, 10.715], [7.896, 7.128, 7.981], [5.435, 1.147, 6.745], [3.135, 2.264, 6.237], [9.962, 4.317, 7.025], [7.243, 1.206, 12.327], [4.354, 2.448, 8.64], [2.32, 7.533, 7.723], [6.473, 6.124, 6.055], [8.878, 5.3, 6.302], [1.109, 0.936, 5.218], [4.071, 8.398, 9.516], [0.96, 6.769, 8.198], [9.624, 3.639, 8.472], [4.681, 8.892, 6.948], [5.628, 5.337, 7.206], [1.861, 1.824, 9.173], [3.78, 10.468, 5.139], [0.679, 8.164, 11.425], [1.92, 4.978, 14.74], [0.88, 9.939, 9.568], [5.883, 5.089, 20.753], [7.138, 1.587, 22.334], [0.972, 1.413, 18.721], [5.838, 1.706, 18.586], [8.606, 5.091, 20.939], [5.884, 1.588, 20.752], [5.846, -0.162, 22.709], [9.092, 3.252, 17.161], [5.844, 6.844, 22.708], [5.341, 9.088, 14.497], [1.823, -0.393, 18.617], [2.86, 5.385, 17.818], [0.591, 3.34, 22.7], [9.722, 6.839, 21.227], [3.228, 7.35, 15.231], [0.134, 5.053, 17.038], [6.806, 6.454, 18.429], [5.222, 7.12, 15.265], [9.142, 8.424, 14.936], [7.14, 8.586, 22.334], [9.856, -0.028, 19.107], [3.358, 1.59, 20.948], [5.886, 8.584, 20.75], [9.72, 3.339, 21.226], [0.592, -0.161, 22.701], [8.347, 8.493, 18.25], [8.608, 8.588, 20.94], [6.642, -0.123, 17.63], [9.755, 2.274, 12.703], [4.47, 6.842, 21.238], [0.254, 7.347, 14.363], [8.287, 6.837, 22.757], [3.032, 3.339, 22.76], [9.994, 6.703, 19.121], [5.844, 3.342, 22.709], [4.935, 1.642, 16.827], [8.285, 3.339, 22.752], [1.883, 8.588, 22.334], [10.051, 3.278, 19.016], [0.59, 6.839, 22.701], [2.601, 2.856, 13.31], [10.131, 7.683, 16.675], [4.834, 5.332, 18.246], [7.604, 2.365, 18.097], [3.358, 8.924, 18.024], [0.634, 5.083, 20.744], [4.445, 7.218, 19.084], [1.884, 5.087, 22.333], [7.139, 5.089, 22.334], [8.816, 2.159, 15.442], [4.661, -0.306, 19.118], [0.252, 1.648, 16.822], [9.721, -0.16, 21.228], [3.356, 8.592, 20.948], [3.032, -0.16, 22.763], [3.356, 5.091, 20.947], [0.631, 1.587, 20.746], [8.287, -0.162, 22.756], [4.472, -0.16, 21.239], [1.794, 7.72, 17.717], [8.576, 6.467, 17.419], [0.079, 8.593, 18.532], [6.404, 8.431, 18.704], [4.472, 3.342, 21.237], [4.176, 4.806, 13.146], [1.428, 6.558, 15.899], [4.896, 3.438, 19.048], [0.633, 8.584, 20.746], [8.604, 1.588, 20.94], [1.885, 1.589, 22.332], [3.03, 6.839, 22.761], [1.22, 4.731, 18.717], [5.371, -0.062, 16.148], [7.067, 2.54, 14.791], [6.354, 10.226, 13.116], [8.452, -0.095, 17.821], [5.258, 5.502, 16.369], [5.289, 8.411, 16.974], [5.704, 9.294, 11.494], [7.883, 9.239, 13.523], [7.714, 7.282, 15.66], [1.666, 0.844, 12.197], [3.352, 9.381, 14.449], [4.134, 0.502, 13.252], [2.296, 7.924, 10.602], [7.562, 3.643, 13.321], [0.728, 6.89, 12.684], [7.503, 5.137, 14.462]]}, "run_times": ["melt and quench of 2 cells with the learned potential PET-MAD, 64 runs (160 atoms): 2,686 to 5,239 s each on 4 vCPUs (AMD EPYC, Intel Xeon).", "r²SCAN relaxation, 127 runs (160 atoms): 99 to 911 s each on 16 vCPUs (AMD EPYC, Intel Xeon).", "HSE06 single point, 3 runs (160 atoms): 622 to 738 s each on 16 vCPUs (Intel Xeon)."]}